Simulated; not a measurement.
{"formula": "K3YV2O8", "space_group": "P-3m1", "property": "surface energy and band edges", "of": {"face": "(0 1 -1 2)", "termination": "O, with KO at 1.00 Å beneath it as cut"}, "method": {"name": "r²SCAN on a slab, with HSE06 for the band edges that are marked so", "program": "dft", "known_error": "In our tests on ten faces, ionisation energies were on average 0.4 eV off in HSE06 and 0.8 in r²SCAN, and up to 1.1 and 1.7 too low (MgO), and seven faces' affinities 0.3 and 0.4 eV off on average, and up to 0.9 and 1.2; the surface energy is untested."}, "notes": ["The band edges are the crystal's own, and leave out the face's states in the gap.", "The cut isn't flat, but goes round some atoms.", "The cut breaks 26.6 K–O (2.55 to 3.42 Å) and 2.7 Y–O (2.24 Å) bonds per nm², for the two new faces together.", "The slab is bare and stoichiometric. A learned potential (PET-OMat) chose its cut and starting positions, from which r²SCAN relaxed it, with its middle held. A reconstruction may have been missed.", "The remaining notes are on the crystal's structure and ground state.", "A real form can lie above another if it is made at high pressure or temperature. DFT can also misrank two forms, as r²SCAN puts rutile above anatase, and hcp Co above bcc.", "In a chromate or an alkali metal's vanadate, the gap in r²SCAN can be too wide, as four were by 15 to 23% in our tests."], "structure": {"cell": {"a": 5.919, "c": 7.523}, "sites": [["K", "1a", 0, 0, 0], ["K", "2d", "1/3", "2/3", 0.3178], ["Y", "1b", 0, 0, 0.5], ["V", "2d", "1/3", "2/3", 0.7608], ["O", "2d", "1/3", "2/3", 0.9794], ["O", "6i", 0.1751, 0.8249, 0.679]], "relaxed_in": "r²SCAN", "starting_structure": "a measured one from the Crystallography Open Database", "slab": {"atoms": 84, "thickness_A": 18.2, "surface_cell": {"a": 5.92, "b": 12.72, "gamma": 90.0}}}, "values": {"surface_energy_J_per_m2": 0.51, "ionisation_energy_eV": 6.77, "electron_affinity_eV": 2.97, "ionisation_energy_hse06_eV": 7.51, "electron_affinity_hse06_eV": 2.52, "gap_at_face_eV": 3.35, "filled_surface_states_above_valence_top_eV": 0.45, "tensile_surface_stress_averaged_over_directions_N_per_m": 0.4, "outer_atoms_move_out_from_slab_middle_A": {"O": -0.04}}, "ground_state": {"method": "r²SCAN", "program": "dft", "energy_above_hull_meV_per_atom": 6, "magnetic_order": "none"}, "notes_on_the_results": {"notes": ["The remaining notes are on the crystal's structure and ground state.", "The crystal lies 6 meV per atom above another structure of this formula, one built by analogy with a form of K₃NdV₂O₈, in space group P2_1/m."]}, "run_times": {"this_property": ["The learned potential PET-OMat, first guess at the structure, which DFT may not use (14 atoms): 8 s on 4 vCPUs (Intel Xeon).", "The learned potential PET-OMat, screening and relaxations of candidate slabs, 3 runs (at most 128 atoms): from 2.9 min (1 face) to 15 min (12 faces) on 16 vCPUs (AMD EPYC), summing to 22 min.", "r²SCAN relaxation in a fixed cell, 5 runs (cell with vacuum): from 25 s (56 atoms, 6 k-points, 5 steps) to 5.3 min (140 atoms, 4 k-points, 16 steps) on 16 vCPUs, summing to 8.3 min.", "r²SCAN relaxation in a fixed cell (56 atoms, 6 k-points, cell with vacuum, 5 steps): 57 s on 4 vCPUs (Intel Xeon 6975P-C).", "r²SCAN single point, 5 runs (cell with vacuum): from 18 s (56 atoms, 6 k-points) to 1.7 min (140 atoms, 6 k-points) on 16 vCPUs, summing to 4.8 min.", "r²SCAN single point, 6 runs: from 9 s (28 atoms, 32 k-points) to 87 s (56 atoms, 8 k-points, cell with vacuum) on 4 vCPUs, summing to 4.5 min.", "r²SCAN single point with band energies, 3 runs (cell with vacuum): from 2.6 min (84 atoms, 8 k-points, bands at 18 k-points) to 4.3 min (140 atoms, 6 k-points, bands at 14 k-points) on 16 vCPUs (Intel Xeon), summing to 9.6 min.", "r²SCAN single point with band energies (14 atoms, 36 k-points, bands at 1 k-point): 14 s on 4 vCPUs (Intel Xeon).", "HSE06 single point with band energies (14 atoms, 36 k-points, bands at 2 k-points): 22 s on 16 vCPUs (Intel Xeon).", "HSE06 single point, 2 runs (56 atoms, cell with vacuum): 77 s (3 k-points) and 2.3 min (6 k-points) on 16 vCPUs (Intel Xeon).", "Together these used 13 vCPU-hours.", "These runs were for 3 cuts of its faces together."]}}